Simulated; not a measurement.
{"formula": "V2CrAl", "space_group": "P4/mmm", "property": "relaxed structure and formation energy", "method": {"name": "r²SCAN", "program": "dft", "known_error": "On magnetic metals in our tests, it missed measured formation enthalpies by 0.08 eV per atom and volumes by 2% on average. Its competing phases and elements may have used any of our builds. Put on one zero, their energies agreed within 0.13 meV per atom in nine of ten, but about one magnetic run in fifty ended in another state."}, "notes": ["A learned potential took the relaxation's first steps, and DFT finished it. No distortion of lower symmetry was looked for, except any that an order of spins or orbitals brings, so the crystal may be unstable against one.", "The hull is built from a list of measured and predicted phases of these elements, in the same method. Most of those were relaxed by a learned potential and then loosely by DFT, which in a few left the potential's cell as it was.", "In our tests the cohesive energies of 22 transition metals missed by 0.4 eV per atom on average, and a compound carries its elements' errors in proportion.", "The states at the Fermi level are averaged over about 0.1 eV.", "The formation energy is relative to bcc V, antiferromagnetic bcc Cr and fcc Al.", "r²SCAN puts the magnetic metals Cr, Fe and Co too low in energy beside many of their compounds, so one that has been made can seem unstable, most of all where that element is among its competing phases. In our tests, the formation energies of CoSb, Co₂P, Zr₂Co, HfCo₂, FeGe, FeSi and Cr₃Si lay about 0.1 to 0.2 eV per atom above measured ones, but those of Pt's alloys with Cr or Fe (CrPt₃, FePt, FePt₃ and Fe₃Pt) lay about as far below.", "r²SCAN can give a metal moments that are too large, or that the real one lacks, and can choose the wrong order.", "r²SCAN's large moments on V made several metals' volumes over 5% too large in our tests."], "values": {"formation_energy_eV_per_atom": -0.127, "energy_above_hull_meV_per_atom": 102, "cohesive_energy_eV_per_atom": 4.23, "band_gap_eV": 0.0, "states_at_fermi_level_per_eV_per_atom": 0.44, "unenhanced_sommerfeld_coefficient_mJ_per_K2_per_mol_of_atoms": 1.04, "density_g_per_cm3": 5.43, "volume_Å3_per_atom": 13.82, "magnetic_order": "antiferromagnetic", "kind_of_order_is_decided_in_this_method": true, "net_moment_μB_per_formula_unit": 0.0, "dimensions_of_bonding": 3, "is_polar": false, "nearest_neighbours_Å": {"V–Cr": 2.56, "V–Al": 2.68}, "neighbours": {"V": "4 Cr at 2.56 Å, 4 Al at 2.68 Å and 6 V (1 at 2.69, 4 at 3.08 and 1 at 3.13 Å)", "Cr": "8 V at 2.56 Å and 2 Al at 2.91 Å", "Al": "8 V at 2.68 Å, 2 Cr at 2.91 Å and 4 Al at 3.08 Å"}, "shortest_distances_of_other_pairs_Å": {"Cr–Cr": 3.08}, "lowest_mixture_of_other_formulas": [{"formula": "V3Al", "space_group": "Fm-3m", "share_of_atoms": 0.667, "formation_energy_eV_per_atom": -0.278, "structure_is_from": "our own calculations"}, {"formula": "Cr4Al", "space_group": "I4/m", "share_of_atoms": 0.278, "formation_energy_eV_per_atom": -0.113, "structure_is_from": "Alexandria"}, {"formula": "CrAl", "space_group": "Pm-3m", "share_of_atoms": 0.056, "formation_energy_eV_per_atom": -0.232, "structure_is_by_analogy": true}], "energy_above_that_mixture_meV_per_atom": 102}, "structure": {"cell": {"a": 3.085, "c": 5.811}, "sites": [["V", "2g", 0, 0, 0.2311], ["Cr", "1c", 0.5, 0.5, 0], ["Al", "1d", 0.5, 0.5, 0.5]], "relaxed_in": "r²SCAN", "before_relaxation": {"source": "a calculated one from the Alexandria database", "space_group": "P4/mmm", "cell": {"a": 3.02, "c": 5.878}, "sites": [["V", "2g", 0, 0, 0.2246], ["Cr", "1c", 0.5, 0.5, 0], ["Al", "1d", 0.5, 0.5, 0.5]]}}, "notes_on_the_results": {"notes": ["Another structure of this formula, one built by analogy with a form of Mn₂CrAl, in space group Fm-3m, lies 51 meV per atom above the crystal."]}, "run_times": {"relaxation_and_ground_state": ["The learned potential PET-OMat, first guess at the structure, which DFT may not use (4 atoms): 13 s on 4 vCPUs (AMD EPYC).", "r²SCAN single point, 8 runs (4 atoms, spin-polarised): from 11 s (192 k-points) to 37 s (800 k-points, light settings) on 4 vCPUs (AMD EPYC), summing to 3.6 min.", "r²SCAN relaxation, 3 runs (4 atoms): from 10 s (720 k-points, 6 steps) to 18 s (720 k-points, spin-polarised, 9 steps) on 4 vCPUs (AMD EPYC), summing to 38 s.", "r²SCAN relaxation, 4 runs: from 8 s (4 atoms, 3,872 k-points, 4 steps) to 19 s (8 atoms, 392 k-points, spin-polarised, 11 steps) on 16 vCPUs (AMD EPYC), summing to 55 s.", "r²SCAN single point, 23 runs: from 5 s (4 atoms, 810 k-points, light settings) to 18 s (8 atoms, 768 k-points, spin-polarised) on 4 vCPUs (AMD EPYC), summing to 4.0 min.", "r²SCAN single point, 3 runs (8 atoms, spin-polarised): from 5 s (400 k-points, light settings) to 17 s (1,936 k-points) on 16 vCPUs, summing to 34 s.", "r²SCAN single point with band energies (8 atoms, 1,936 k-points, bands at 196 k-points, spin-polarised): 14 s on 16 vCPUs (AMD EPYC).", "Together these used 62 vCPU-minutes."]}}